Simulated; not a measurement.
{"formula": "CaLaPtCu", "space_group": "Amm2", "property": "surface energy and work function", "of": {"face": "(1 0 0)", "terminations": ["LaCu, with CaPt at 2.16 Å beneath it as cut", "CaPt, with LaCu at 2.16 Å beneath it as cut"]}, "method": {"name": "r²SCAN on a slab", "program": "dft", "known_error": "In our r²SCAN tests, work functions were 0.2 eV too low on average and up to 0.7 (37 faces of 16 crystals), and five elements' mean surface energies within 21% of measurement; compounds' are untested."}, "notes": ["The surface stress is rough: in our test on one face of a metal, it went from 0.8 to 1.9 N/m with the mesh and the thickness.", "The cut breaks 13.3 Ca–La (3.74 to 3.85 Å), 8.9 Ca–Cu (3.07 Å), 8.9 La–Pt (3.05 Å) and 4.4 Pt–Cu (2.68 Å) bonds per nm², for the two new faces together.", "The slab's two sides differ, so its energy and stress are their means, and any pair of numbers is in the order of the terminations.", "The slab is bare and stoichiometric. A learned potential (PET-OMat) chose its cut and starting positions, from which r²SCAN relaxed it, with its middle held. A reconstruction may have been missed, and no other thickness was tried.", "The values leave out spin–orbit coupling."], "structure": {"cell": {"a": 4.319, "b": 4.079, "c": 11.018}, "sites": [["Ca", "2a", 0, 0, 0], ["La", "2b", 0.5, 0, 0.2771], ["Pt", "2a", 0, 0, 0.715], ["Cu", "2b", 0.5, 0, 0.5708]], "relaxed_in": "r²SCAN", "starting_structure": "a calculated one from the Alexandria database", "slab": {"atoms": 16, "thickness_A": 17.3, "surface_cell": {"a": 4.08, "b": 5.87, "gamma": 110.3}}}, "values": {"mean_surface_energy_J_per_m2": 0.96, "work_function_eV": [2.98, 2.97], "mean_tensile_surface_stress_averaged_over_directions_N_per_m": 1.0, "outer_atoms_move_out_from_slab_middle_A": [{"La": -0.1, "Cu": -0.15}, {"Ca": 0.1, "Pt": -0.24}]}, "ground_state": {"method": "r²SCAN", "program": "dft", "energy_above_hull_meV_per_atom": 18, "magnetic_order": "none"}, "notes_on_the_results": {"notes": ["Another cut of this face gives 1.07 J/m²."]}, "run_times": {"this_property": ["The learned potential PET-OMat, first guess at the structure, which DFT may not use (4 atoms): 7 s on 4 vCPUs (AMD EPYC).", "The learned potential PET-OMat, screening and relaxations of candidate slabs, 3 runs (at most 112 atoms): from 23 s (1 face) to 85 s (12 faces) on 16 vCPUs (AMD EPYC), summing to 2.3 min.", "r²SCAN relaxation in a fixed cell, 5 runs (cell with vacuum): from 14 s (12 atoms, 81 k-points, 4 steps) to 2.6 min (32 atoms, 36 k-points, 4 steps) on 16 vCPUs, summing to 7.2 min.", "r²SCAN single point, 8 runs: from 10 s (4 atoms, 3,136 k-points) to 2.2 min (32 atoms, 70 k-points, cell with vacuum) on 16 vCPUs, summing to 7.2 min.", "r²SCAN single point, 2 runs (4 atoms): 81 s (2,210 k-points) and 82 s (2,184 k-points) on 4 vCPUs (Intel Xeon).", "Together these used 4.6 vCPU-hours.", "These runs were for 5 cuts of its faces together."]}}